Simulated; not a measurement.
{"molecule": "Fe(dmbd)", "what": "How (2,3-dimethylbutadiene)iron ionises, takes up an electron and breaks into ions, in the gas", "formula": "C6H10Fe", "ligands": {"dmbd": "2,3-dimethylbutadiene"}, "about": "Each species is calculated as one molecule in vacuum, in its lowest form found. Molecules are chosen to fill series, and some have never been made.", "series": ["The ions of FeL (L neutral), in the gas", "The ions of Fe(dmbd)(CO)ₙ, in the gas", "Ions by the loss of L from FeL (L neutral), in the gas", "Ions by the loss of dmbd from Fe(dmbd)(CO)ₙ, in the gas"], "method": {"program": "PySCF 2.15.1, with density fitting. Our own code converges most of its orbitals, by direct minimisation, moves the atoms, and does some of its sums in a faster order.", "structures": "Relaxed in ωB97X-D3(BJ) and def2-TZVP (def2-SVP on C and H past 12 atoms), with core potentials beyond Kr, and with diffuse s and p functions for an anion. Differences of its forces gave the harmonic vibrations. Hirshfeld's charges and spins rest on spherical, spin-restricted Hartree–Fock atoms in their ground configurations, with fractional fillings.", "search": "A neutral's shapes, conformers and spins were searched with the learned potential OrbMol-v2, and then with DFT. Each ion was relaxed in its likely spins, first in def2-SVP, from the neutral's structure, from forms that the potential proposed and, with up to 8 atoms, from stretched and bent ones. It's the lowest form that any start reached, even if its bonds changed. Other isomers weren't searched for, and may lie lower.", "energies": "Differences of single points on those structures, with all electrons and scalar relativity (X2C), in x2c-TZVPPall with diffuse s, p and d functions (on H, x2c-TZVPall with a diffuse s). Each electronic state is the lowest found in ωB97X-D3(BJ), and the other methods start from it. Open shells are unrestricted, and so is a singlet where that was found to lower it. The main method is ωB97M-V, whose VV10 term is added after convergence, and B2GP-PLYP is a double hybrid. Each species has the spin that is lowest in ωB97M-V, unless all three other functionals put another lower. PBE0, and r²SCAN more so, tend to spread a hole or an extra electron too widely, which makes such ions too stable. An anion counts only if it holds its electron, in ωB97M-V and at its own structure, since the energy of one that doesn't depends on the basis.", "CCSD(T)": "On BHandHLYP's determinant of the same state, in x2c-QZVPPall with diffuse s to f functions (on H, x2c-TZVPPall with diffuse s and p). The empty orbitals are cut to the natural ones with fillings over about 10⁻⁴, and MP2 adds the rest. The valence is correlated, with the outer core of groups 1 to 12 and the filled d shell of groups 13 and 14. It isn't extrapolated to a complete basis.", "shared_terms": "Every method's value includes the same spin–orbit shift, from two-component X2C with Boettger's screening, in a split-valence basis, with 30% exact and 70% non-collinear Slater exchange, whose spin part is scaled where a transition metal's spin would otherwise change. In tests that scaling itself lowered a state by up to 0.14 eV (2% of an ionisation energy), and which states had it isn't recorded. The shift can also miss much of a degenerate level's lowering, which matters most in small radicals of heavy metals. Adiabatic values and thresholds are for 0 K, with the same unscaled zero-point energies. Vertical ones have none. An affinity is positive where the anion lies below the neutral.", "neutrals_whose_search_was_refined_in_PBE0-D3(BJ)_in_dft": ["Fe(dmbd)", "dmbd"]}, "checks_against_measurements": ["On 24 measured vertical ionisation energies of transition metals' compounds (d⁰ and d¹⁰ halides and oxides, metallocenes and two carbonyls), ωB97M-V is off by a mean of 0.22 eV (2.3%), which passes the limit of 5% that was set beforehand, as do its trends. It had no case like this one, so this counts as unchecked.", "On 23 measured adiabatic ionisation energies of transition metals' compounds (small oxides, carbonyls, Cp compounds and three monofluorides), ωB97M-V is off by a mean of 0.22 eV (2.9%), which passes the limit of 5% that was set beforehand, as do its trends. It had no case like this one, so this counts as unchecked.", "On 36 measured adiabatic electron affinities of transition metals' compounds (mostly oxides and carbonyls, with only two halides), ωB97M-V is off by a mean of 0.20 eV (9.8%), which passes the limit of 12% that was set beforehand, as do its trends. It had no case like this one, so this counts as unchecked.", "On 14 measured vertical detachment energies (two thirds of them of metal halides' closed-shell anions), ωB97M-V is off by a mean of 0.13 eV (2.7%), but that is too few to judge. It gave no value for 1 more. Its mean signed error is -2.0%, and its largest is 0.22 eV. Its differences between related molecules are 17% off, and 5 of the 5 that are clearly not zero have the right sign. The other methods' mean errors are PBE0-D3(BJ) 11.1% on 14, r²SCAN-D4 15.0% on 14, B2GP-PLYP-D3(BJ) 5.4% on 14, CCSD(T) 1.2% on 14.", "On 16 measured thresholds of dissociative ionisation (of halomethanes, three hydrides and three carbonyls), ωB97M-V is off by a mean of 0.25 eV (2.1%), which passes the limit of 3% that was set beforehand, as do its trends. It had no case like this one, so this counts as unchecked.", "Vertical affinities and the other thresholds have no check of their own."], "check_of_the_search": "120 of these molecules, of up to 25 atoms, were drawn at random and calculated again from other starts, with twice the search. Of 63 main-group ones, 59 kept their ionisation energies and adiabatic affinity within 0.05 eV (about 0.5% of an ionisation energy), and in 1 a value changed by over 0.2 eV or only one search found the ion. Of 57 with a transition metal, 54 kept their ionisation energies and adiabatic affinity within 0.05 eV (about 0.5% of an ionisation energy), and in none a value changed by over 0.2 eV or only one search found the ion.", "check_in_a_second_code": "Psi4 1.11 repeated ωB97M-V's single points for 56 small molecules drawn at random, from its own first guess and with no search for the electronic state. Of 99 adiabatic ionisation energies and affinities, 88 agree within 0.02 eV (about 0.2% of an ionisation energy, or 1% of an affinity), and 9 differ by over 0.1 eV. In 8 of those Psi4's total energies are the higher, as they would be if it stopped in a higher state. The median difference is 0.3 meV. ", "doubts": ["Some of these results are doubtful; see the notes after them."], "ionisation": {"vertical_ionisation_energy": {"eV": {"ωB97M-V": 6.36, "PBE0-D3(BJ)": 6.49, "r²SCAN-D4": 6.54, "B2GP-PLYP-D3(BJ)": 6.56, "CCSD(T)": 6.61}, "agreement": "They agree on its sign, and span 0.25 eV (4% of ωB97M-V's).", "of_which_eV": {"spin–orbit": 0.0}}, "adiabatic_ionisation_energy": {"eV": {"ωB97M-V": 5.92, "PBE0-D3(BJ)": 6.15, "r²SCAN-D4": 6.25, "B2GP-PLYP-D3(BJ)": 6.13, "CCSD(T)": 6.23}, "agreement": "They agree on its sign, and span 0.33 eV (6% of ωB97M-V's).", "of_which_eV": {"zero-point": 0.04, "spin–orbit": 0.0}}, "the_ion's_relaxation_from_the_neutral's_structure_in_ωB97M-V_eV": -0.48, "the_orbital_that_is_emptied_in_ωB97M-V": {"percent_on": {"C 2p": 50, "Fe 4s": 38, "H 1s": 5}, "rms_radius_Å": 2.2, "without_that_electron_it_is_a": "quartet"}}, "attachment": {"vertical_electron_affinity": {"eV": {"ωB97M-V": 0.5, "PBE0-D3(BJ)": 0.38, "r²SCAN-D4": 0.48, "B2GP-PLYP-D3(BJ)": 0.32, "CCSD(T)": 0.46}, "agreement": "They agree on its sign, and span 0.18 eV (36% of ωB97M-V's).", "of_which_eV": {"spin–orbit": 0.0}}, "adiabatic_electron_affinity": {"eV": {"ωB97M-V": 0.48, "PBE0-D3(BJ)": 0.53, "r²SCAN-D4": 0.54, "B2GP-PLYP-D3(BJ)": 0.55, "CCSD(T)": 0.64}, "agreement": "They agree on its sign, and span 0.16 eV (33% of ωB97M-V's).", "of_which_eV": {"zero-point": 0.04, "spin–orbit": 0.0}}, "anion's_vertical_detachment_energy": {"eV": {"ωB97M-V": 0.87, "PBE0-D3(BJ)": 0.87, "r²SCAN-D4": 0.86, "B2GP-PLYP-D3(BJ)": 0.99, "CCSD(T)": 1.01}, "agreement": "They agree on its sign, and span 0.15 eV (17% of ωB97M-V's).", "of_which_eV": {"spin–orbit": 0.0}}, "the_ion's_relaxation_from_the_neutral's_structure_in_ωB97M-V_eV": 0.05, "the_extra_electron's_orbital_in_the_relaxed_anion_in_ωB97M-V": {"percent_on": {"Fe 4s": 36, "C 2p": 32, "C 2s": 4, "beyond the free atoms' filled and partly filled shells": 23}, "rms_radius_Å": 2.6, "without_that_electron_it_is_a": "quintet"}}, "breaking": {"a_threshold_is": "The least energy that an electron has to bring, for two parts at rest in their lowest forms. An ion can appear later than that, since no barrier or rate of breaking is calculated, and attachment happens only at the molecule's resonances, which aren't calculated either. A negative threshold means that the step gives out energy. To break a bond into neutrals or an ion pair, an electron usually has to excite the molecule first, which can take several eV more than the energy given. Only the breaks that are listed were calculated, and another, such as one within a ligand or the loss of H2 or HX, may need less.", "breaks": [{"parts": [{"species": "Fe", "name": "iron atom", "spins": {"Fe": "quintet", "Fe⁺": "sextet", "Fe⁻": "quartet"}, "in_ωB97M-V_eV": {"adiabatic ionisation energy": 8.07, "adiabatic electron affinity": 0.11}}, {"species": "dmbd", "name": "2,3-dimethyl-1,3-butadiene", "spins": {"dmbd": "singlet", "dmbd⁺": "doublet"}, "in_ωB97M-V_eV": {"adiabatic ionisation energy": 8.38}, "notes": ["No form of dmbd⁻ was found that holds its electron and lies less than 1 eV above dmbd, in ωB97X-D3(BJ) and without zero-point energy."]}], "thresholds": [{"bond dissociation energy at 0 K": "Fe(dmbd) → Fe + dmbd", "eV": {"ωB97M-V": 0.66, "PBE0-D3(BJ)": 1.1, "r²SCAN-D4": 1.55, "B2GP-PLYP-D3(BJ)": 0.57, "CCSD(T)": 0.91}, "agreement": "They agree on its sign, and span 0.98 eV (148% of ωB97M-V's).", "of_which_eV": {"zero-point": 0.04, "spin–orbit": 0.0}}, {"dissociative ionisation": "e⁻ + Fe(dmbd) → Fe⁺ + dmbd + 2 e⁻", "eV": {"ωB97M-V": 8.73, "PBE0-D3(BJ)": 8.76, "r²SCAN-D4": 9.29, "B2GP-PLYP-D3(BJ)": 8.37, "CCSD(T)": 8.78}, "agreement": "They agree on its sign, and span 0.92 eV (11% of ωB97M-V's).", "of_which_eV": {"zero-point": 0.04, "spin–orbit": 0.0}, "dissociation_energy_of_Fe(dmbd)⁺_into_these_in_ωB97M-V_eV": 2.81}, {"dissociative ionisation": "e⁻ + Fe(dmbd) → Fe + dmbd⁺ + 2 e⁻", "eV": {"ωB97M-V": 9.04, "PBE0-D3(BJ)": 9.35, "r²SCAN-D4": 9.71, "B2GP-PLYP-D3(BJ)": 9.01, "CCSD(T)": 9.56}, "agreement": "They agree on its sign, and span 0.70 eV (8% of ωB97M-V's).", "of_which_eV": {"zero-point": -0.02, "spin–orbit": 0.0}, "dissociation_energy_of_Fe(dmbd)⁺_into_these_in_ωB97M-V_eV": 3.12}, {"dissociative attachment": "e⁻ + Fe(dmbd) → Fe⁻ + dmbd", "eV": {"ωB97M-V": 0.55, "PBE0-D3(BJ)": 0.87, "r²SCAN-D4": 1.08, "B2GP-PLYP-D3(BJ)": 0.51, "CCSD(T)": 0.98}, "agreement": "They agree on its sign, and span 0.57 eV (104% of ωB97M-V's).", "of_which_eV": {"zero-point": 0.04, "spin–orbit": 0.0}, "dissociation_energy_of_Fe(dmbd)⁻_into_these_in_ωB97M-V_eV": 1.03}, {"ion pair": "e⁻ + Fe(dmbd) → Fe⁻ + dmbd⁺ + e⁻", "eV": {"ωB97M-V": 8.93, "PBE0-D3(BJ)": 9.12, "r²SCAN-D4": 9.24, "B2GP-PLYP-D3(BJ)": 8.95, "CCSD(T)": 9.63}, "agreement": "They agree on its sign, and span 0.70 eV (8% of ωB97M-V's).", "of_which_eV": {"zero-point": -0.02, "spin–orbit": 0.0}}]}], "notes": ["In ωB97M-V the lowest dissociative ionisation here is e⁻ + Fe(dmbd) → Fe⁺ + dmbd + 2 e⁻, at 8.73 eV. It's the lowest in the other methods too."]}, "structures": [{"species": "Fe(dmbd)", "spin": "quintet", "⟨S²⟩_in_ωB97M-V": 6.05, "spins_relaxed": ["triplet", "quintet"], "electronic_energies_of_other_low_spins_over_this_one_eV": {"triplet": {"ωB97M-V": 0.31, "PBE0-D3(BJ)": 0.53, "r²SCAN-D4": 0.4, "B2GP-PLYP-D3(BJ)": 0.27, "note": "This is a mixture of spins (⟨S²⟩ is 2.34 in ωB97M-V), so the pure triplet's gap may differ much."}}, "in_ωB97X-D3(BJ)": {"parts": [{"part": "Fe", "count": 1, "Hirshfeld_charge_e": 0.24, "Hirshfeld_spin": 3.75}, {"part": "dmbd", "count": 1, "distances_Å": {"Fe–C": [2.035, 2.035, 2.3, 2.301]}, "Hirshfeld_charge_e": -0.24, "Hirshfeld_spin": 0.25}], "zero_point_energy_eV": 3.853, "atoms_Å": "Fe 0.000 0.000 0.000; C -0.821 -1.862 -0.024; C -0.156 -1.909 1.276; C -0.995 -2.272 2.485; C 1.121 -1.364 1.475; C 1.619 -1.158 2.892; C 1.862 -0.719 0.394; H -1.846 -2.241 -0.065; H -0.232 -2.183 -0.899; H -1.201 -1.399 3.130; H -1.960 -2.701 2.180; H -0.481 -3.016 3.114; H 1.679 -2.117 3.432; H 2.621 -0.709 2.895; H 0.952 -0.504 3.480; H 1.927 -1.264 -0.563; H 2.816 -0.255 0.660"}}, {"species": "Fe(dmbd)⁺", "spin": "quartet", "⟨S²⟩_in_ωB97M-V": 3.84, "spins_relaxed": ["doublet", "quartet", "sextet"], "starts_relaxed": {"by the learned potential": 42, "by DFT": 6}, "in_ωB97X-D3(BJ)": {"parts": [{"part": "Fe", "count": 1, "Hirshfeld_charge_e": 0.53, "Hirshfeld_spin": 3.01}, {"part": "dmbd", "count": 1, "distances_Å": {"Fe–C": [2.13, 2.135, 2.218, 2.22]}, "Hirshfeld_charge_e": 0.47, "Hirshfeld_spin": -0.01}], "zero_point_energy_eV": 3.894, "atoms_Å": "Fe 0.000 0.000 0.000; C -0.754 0.349 -1.962; C -1.065 -0.970 -1.687; C -2.494 -1.435 -1.825; C -0.073 -1.921 -1.110; C -0.562 -3.288 -0.699; C 1.224 -1.549 -0.814; H 0.285 0.689 -2.121; H -1.522 1.030 -2.334; H -2.541 -2.258 -2.556; H -2.904 -1.818 -0.880; H -3.138 -0.623 -2.184; H -1.419 -3.239 -0.013; H 0.239 -3.863 -0.219; H -0.893 -3.842 -1.592; H 1.714 -0.681 -1.292; H 1.906 -2.259 -0.340"}}, {"species": "Fe(dmbd)⁻", "spin": "sextet", "⟨S²⟩_in_ωB97M-V": 8.77, "spins_relaxed": ["doublet", "quartet", "sextet"], "electronic_energies_of_other_low_spins_over_this_one_eV": {"quartet": {"ωB97M-V": -0.08, "PBE0-D3(BJ)": 0.1, "r²SCAN-D4": 0.06, "B2GP-PLYP-D3(BJ)": 0.16, "note": "This is a mixture of spins (⟨S²⟩ is 4.26 in ωB97M-V), so the pure quartet's gap may differ much."}}, "starts_relaxed": {"by the learned potential": 32, "by DFT": 7}, "in_ωB97X-D3(BJ)": {"parts": [{"part": "Fe", "count": 1, "Hirshfeld_charge_e": -0.17, "Hirshfeld_spin": 4.51}, {"part": "dmbd", "count": 1, "distances_Å": {"Fe–C": [2.167, 2.167, 2.187, 2.187]}, "Hirshfeld_charge_e": -0.84, "Hirshfeld_spin": 0.49}], "zero_point_energy_eV": 3.815, "atoms_Å": "Fe 0.000 0.000 0.000; C -1.802 -0.538 1.076; C -1.775 0.914 0.892; C -1.829 1.801 2.118; C -1.615 1.415 -0.415; C -1.480 2.891 -0.724; C -1.486 0.454 -1.511; H -2.459 -1.140 0.431; H -1.806 -0.875 2.122; H -1.375 1.280 2.976; H -1.297 2.756 1.991; H -2.876 2.032 2.395; H -0.814 3.033 -1.591; H -2.460 3.332 -0.993; H -1.066 3.478 0.110; H -1.242 0.893 -2.489; H -2.213 -0.368 -1.582"}}], "notes_on_the_results": {"doubts": ["ωB97M-V is 0.70 eV from CCSD(T) for e⁻ + Fe(dmbd) → Fe⁻ + dmbd⁺ + e⁻ (and over 0.35 eV for 2 more thresholds), so the main value is unsure.", "In the reference determinant of B2GP-PLYP-D3(BJ), Fe(dmbd)⁺ is a mixture of spins (⟨S²⟩ is 4.30, against 3.75 for a pure quartet), which makes B2GP-PLYP-D3(BJ) less sure.", "The methods disagree on the spin of Fe(dmbd)⁻: the quartet is lower in ωB97M-V, by up to 0.08 eV. The relaxed Fe(dmbd)⁻ is taken as the sextet in every method.", "The methods disagree on the spin of Fe⁺: the quartet is lower in ωB97M-V, by up to 0.13 eV. The relaxed Fe⁺ is taken as the sextet in every method.", "In ωB97M-V, Fe(dmbd)⁺ at the neutral's structure is a mixture of spins (⟨S²⟩ is 4.12, against 3.75 for a pure quartet), and no energy is corrected for that.", "In ωB97M-V, Fe(dmbd)⁻ at the neutral's structure is a mixture of spins (⟨S²⟩ is 4.21, against 3.75 for a pure quartet), and no energy is corrected for that.", "In the reference determinant of B2GP-PLYP-D3(BJ), Fe(dmbd) at the anion's structure is a mixture of spins (⟨S²⟩ is 6.50, against 6.00 for a pure quintet), which makes B2GP-PLYP-D3(BJ) less sure.", "In ωB97M-V the relaxed Fe(dmbd)⁻ is 0.05 eV higher than at the neutral's structure, so it isn't that method's lowest form."]}, "run_times": ["ωB97X-D3(BJ) relaxations of a neutral species, with its vibrations, and its single points in four functionals and with spin–orbit coupling, and its ions at that structure, its Hartree–Fock orbitals and its dipole in small fields, in PySCF, 2 runs (16 to 17 atoms): 294 to 1,473 s each on 8 vCPUs (AMD EPYC).", "CCSD(T) in a quadruple-zeta basis, in PySCF, 6 runs (17 atoms): 3,699 to 9,484 s each on 32 vCPUs (AMD EPYC, Intel Xeon).", "search over the ions' shapes, conformers and spins, with the learned potential OrbMol-v2, 2 runs (16 to 17 atoms): 88 to 134 s each on 4 vCPUs (AMD EPYC).", "ωB97X-D3(BJ) relaxations of a cation, with its vibrations, and its single points in four functionals and with spin–orbit coupling, in PySCF, 2 runs (16 to 17 atoms): 214 to 1,188 s each on 8 vCPUs (AMD EPYC, Intel Xeon).", "ωB97X-D3(BJ) relaxations of an anion, with its vibrations, and its single points in four functionals and with spin–orbit coupling, in PySCF (17 atoms): 1,702 s on 8 vCPUs (AMD EPYC).", "ωB97X-D3(BJ) relaxations of a neutral species, with its vibrations, and its single points in four functionals and with spin–orbit coupling, and its ions at that structure, its Hartree–Fock orbitals and its dipole in small fields, in PySCF (1 atoms): 86 s on 4 vCPUs (AMD EPYC).", "CCSD(T) in a quadruple-zeta basis, in PySCF, 3 runs (1 atoms): 18 to 33 s each on 4 vCPUs (AMD EPYC).", "ωB97X-D3(BJ) relaxations of a cation, with its vibrations, and its single points in four functionals and with spin–orbit coupling, in PySCF (1 atoms): 60 s on 4 vCPUs (AMD EPYC).", "ωB97X-D3(BJ) relaxations of an anion, with its vibrations, and its single points in four functionals and with spin–orbit coupling, in PySCF (1 atoms): 66 s on 4 vCPUs (AMD EPYC).", "CCSD(T) in a quadruple-zeta basis, in PySCF, 3 runs (16 atoms): 173 to 896 s each on 16 vCPUs (AMD EPYC).", "ωB97X-D3(BJ) relaxations of an anion, in PySCF (16 atoms): 77 s on 8 vCPUs (AMD EPYC)."]}